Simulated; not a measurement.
{"formula": "AgZn6Ga2", "space_group": "Immm", "property": "optical response and colour of a metal", "method": {"name": "r²SCAN", "program": "dft", "known_error": "In our tests on 21 metals, its reflectance near 633 nm missed the measured one by 4 percentage points in the median, but by 19 to 28 in copper, TiN and AuAl₂, and in an earlier test by 38 in VN."}, "notes": ["The spectrum is that of independent particles, without local fields or spin–orbit coupling. The free electrons' damping isn't calculated, but taken as 0.1 eV. The transitions between bands are smeared by 0.1 eV, and their lifetimes, which would smooth peaks and dips, are left out.", "A reflectance is a flat surface's at normal incidence, and the colour is that of its mirror reflection in daylight. They and ε are means over polarisations. The film is free-standing and has that mean ε, and the sunlight is AM1.5G. The sphere is far smaller than the wavelength, and a value for a range is a mean over photon energy.", "The lowest plasmon is taken as the first energy at which ε₁ rises through zero with an ε₂ under 2, or under 5 if that zero is sharp. The strongest peak of energy loss can lie far higher. Over 8 eV ε₁ often grazes zero, so the plasmon can be many eV wide, and another zero could have counted. Its energy hasn't been tested against measurement."], "structure": {"cell": {"a": 4.265, "b": 7.06, "c": 9.786}, "sites": [["Ag", "2a", 0, 0, 0], ["Zn", "4h", 0, 0.282, 0.5], ["Zn", "8l", 0, 0.3123, 0.1526], ["Ga", "4i", 0, 0, 0.2941]], "relaxed_in": "r²SCAN", "starting_structure": "a calculated one from the Alexandria database"}, "values": {"unscreened_plasma_energy_of_free_electrons_eV": 6.57, "least_unscreened_plasma_energy_over_polarisations_eV": 5.93, "polarisation_of_plasmon_and_onset": "along a", "lowest_plasmon_eV": 12.86, "interband_onset_eV": null, "reflectance_percent": {"450 nm": 74, "550 nm": 73, "633 nm": 70, "650 nm": 70}, "permittivity_at_633_nm": {"ε1": -13, "ε2": 41}, "interband_ε2": {"0.5 eV": 50, "0.75 eV": 57, "1 eV": 44, "1.25 eV": 37, "1.5 eV": 36, "2 eV": 40, "3 eV": 15, "5 eV": 2.9}, "plasmonic_quality_−ε1/ε2_at_633_nm": 0.32, "colour_CIELAB": {"L*": 88, "a*": -2, "b*": -1, "C*": 2}, "sunlight_absorbed_by_an_opaque_piece_percent": 27, "daylight_through_a_10_nm_film_percent": 10, "width_of_hyperbolic_range_eV": 0.0, "absorption_of_a_small_sphere_in_water_um2_per_um3": {"400 to 700 nm": 7.8, "700 to 1350 nm": 3.3}, "mean_interband_ε2_from_800_to_2500_nm": 45}, "ground_state": {"method": "r²SCAN", "program": "dft", "energy_above_hull_meV_per_atom": 48, "magnetic_order": "none"}, "notes_on_the_results": {"notes": ["The free electrons' plasma energy is 6.57 eV (7.3 along a, 5.9 along b and 6.4 along c). The plasmon is given for light polarised along a, where the crystal conducts best. That polarisation's ε₁ first rises through zero at 1.48 eV, but with an ε₂ of 29 that is too damped to count as a plasmon. The lowest zero that is sharp, or has little loss, is the plasmon at 12.86 eV.", "Up to 8 eV, the mean ε₂ of the transitions between bands has a local peak of 43 at 1.8 eV. For light polarised along a, the ε₂ of the transitions between bands is already over 1 at 0.3 eV, the lowest energy that is looked at, so no onset is given. A clear window, in which it stays under 1 just above the plasmon, is looked for only where the plasmon lies under 5 eV.", "At 633 nm, depending on the polarisation, it reflects 69% along a, 72% along b and 70% along c, a contrast of 3 points.", "The absorption of a small sphere of it in water has no strong, clear peak between 0.5 and 5 eV, but rises to 91 μm² per μm³ by 5 eV. The sphere's plasmon needs ε₁ near −3.5 and a small ε₂.", "From 1.45 eV to 1.81 eV, ε₁ is negative for one polarisation and positive for another. But to count as hyperbolic it has to be larger in size than ε₂ in both, and no such range is 0.05 eV wide. Within that stretch it comes nearest at 1.56 eV, where ε is 2.7 + 34i along a, 0.49 + 49i along b and −13 + 35i along c."]}, "run_times": {"this_property": ["r²SCAN single point with independent-particle optics (9 atoms, 360 k-points, 105 bands, k·p interpolation between the k-points): 1.8 min on 4 vCPUs (AMD EPYC)."]}}